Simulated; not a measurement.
{"formula": "C10H18N2O3", "space_group": "P2_1", "property": "relaxed structure and formation energy", "method": {"name": "r²SCAN+rVV10", "program": "dft", "known_error": "On molecular and organic crystals with hydrogen in our tests, none with a Hubbard U, it put 14 formation energies 0.1 eV per atom below their measured enthalpies, and made volumes 5% too small, on average. Its competing phases and elements may have used any of our builds. Put on one zero, their energies agreed within 0.13 meV per atom in nine of ten, but about one magnetic run in fifty ended in another state."}, "notes": ["The hull is built from a list of measured and predicted phases of these elements, in the same method. Most of those were relaxed by a learned potential and then loosely by DFT, which in a few left the potential's cell as it was.", "The formation energy leaves out zero-point energy, which matters with so much hydrogen, and in our tests those of compounds rich in N–H bonds lay 0.06 to 0.19 eV per atom below their measured enthalpies.", "The cohesive energy is relative to free atoms, and not to free molecules.", "An organic compound can lie far above the hull and still keep, since its bonds change only over high barriers.", "The groups are judged by their atoms' distances, and leave out bonds to metals.", "A label such as C1 counts that element's sites, in the structure's order.", "The formation energy is relative to graphite, H₂ molecules, O₂ molecules and N₂ molecules.", "Our list of phases has no other structure of this formula, so none was compared.", "In a crystal of molecules, the gap in r²SCAN+rVV10 was typically 35 to 45% narrower than by G₀W₀ in our tests."], "values": {"formation_energy_eV_per_atom": -0.268, "energy_above_hull_meV_per_atom": 174, "cohesive_energy_eV_per_atom": 4.43, "band_gap_eV": 5.22, "gap_is_direct": true, "least_direct_gap_eV": 5.22, "density_g_per_cm3": 1.33, "volume_Å3_per_atom": 8.12, "magnetic_order": "none", "covalent_groups_of_non_metals_per_formula_unit": {"C10H18N2O3": 1}, "dimensions_of_bonding": 0, "is_polar": true, "nearest_neighbours_Å": {"H–N": 1.03, "C–H": 1.08, "C–O": 1.24, "C–N": 1.36}, "neighbours": {"C1": "1 H at 1.10 Å, 1 N at 1.47 Å and 2 C at 1.52 and 1.53 Å", "C2, C5, C7 and C8": "3 H at 1.09 to 1.10 Å and 1 C at 1.50 to 1.52 Å", "C3 and C6": "1 H at 1.09 to 1.10 Å, 1 O at 1.42 to 1.43 Å and 2 C at 1.52 to 1.53 Å", "C4": "2 O at 1.43 and 1.45 Å and 2 C at 1.51 and 1.52 Å", "C9": "2 H at 1.08 and 1.09 Å (110° apart), 1 N at 1.45 Å and 1 C at 1.53 Å (N–C–C 110°)", "C10": "1 O at 1.24 Å, 1 N at 1.36 Å and 1 C at 1.50 Å", "H1, H2, H3, H4, H5, H6, H7, H8, H9, H10, H12, H13, H14, H15, H16, H17 and H18": "1 C at 1.08 to 1.10 Å", "H11": "1 N at 1.03 Å, facing 1 O at 1.97 Å (N–H···O 159°)", "O1 and O2": "2 C at 1.42 to 1.45 Å (106 to 108° apart)", "O3": "1 C at 1.24 Å", "N1": "1 H at 1.03 Å, 1 N at 1.40 Å and 1 C at 1.47 Å (N–N–C 111°)", "N2": "2 C at 1.36 and 1.45 Å and 1 N at 1.40 Å"}, "lowest_mixture_of_other_formulas": [{"formula": "NH3·H2O", "space_group": "Pbca", "share_of_atoms": 0.424, "formation_energy_eV_per_atom": -0.675}, {"formula": "C", "share_of_atoms": 0.258}, {"formula": "CH4", "space_group": "I-43m", "share_of_atoms": 0.227, "formation_energy_eV_per_atom": -0.258, "structure_is_from": "the Materials Project"}, {"formula": "H2O", "space_group": "R-3", "share_of_atoms": 0.091, "formation_energy_eV_per_atom": -1.067, "structure_is_from": "the Materials Project"}], "energy_above_that_mixture_meV_per_atom": 174}, "structure": {"cell": {"a": 6.22, "b": 10.419, "c": 8.664, "beta": 107.39}, "sites": [["C", "2a", 0.0019, 0.001, 0.0075], ["C", "2a", 0.0141, 0.3962, 0.4865], ["C", "2a", 0.0349, 0, 0.1894], ["C", "2a", 0.168, 0.8937, 0.4297], ["C", "2a", 0.1698, 0.402, 0.0809], ["C", "2a", 0.2437, 0.0697, 0.2908], ["C", "2a", 0.3409, 0.7908, 0.4993], ["C", "2a", 0.4018, 0.1673, 0.8123], ["C", "2a", 0.4453, 0.0383, 0.2313], ["C", "2a", 0.4812, 0.1524, 0.9922], ["H", "2a", 0.0605, 0.9219, 0.6405], ["H", "2a", 0.0609, 0.5975, 0.0328], ["H", "2a", 0.1159, 0.5418, 0.7898], ["H", "2a", 0.1029, 0.3053, 0.049], ["H", "2a", 0.0911, 0.3013, 0.493], ["H", "2a", 0.1439, 0.4663, 0.5427], ["H", "2a", 0.2103, 0.4142, 0.2115], ["H", "2a", 0.2191, 0.1733, 0.2944], ["H", "2a", 0.2662, 0.6963, 0.4643], ["H", "2a", 0.2434, 0.2212, 0.7776], ["H", "2a", 0.2595, 0.8886, 0.9738], ["H", "2a", 0.325, 0.4103, 0.0476], ["H", "2a", 0.3948, 0.7978, 0.631], ["H", "2a", 0.3706, 0.0762, 0.7484], ["H", "2a", 0.4113, 0.5986, 0.7102], ["H", "2a", 0.4869, 0.8012, 0.4556], ["H", "2a", 0.4913, 0.9375, 0.2561], ["H", "2a", 0.5299, 0.2214, 0.7779], ["O", "2a", 0.076, 0.8743, 0.259], ["O", "2a", 0.2747, 0.0186, 0.4482], ["O", "2a", 0.3705, 0.7222, 0.9205], ["N", "2a", 0.209, 0.9827, 0.9621], ["N", "2a", 0.3854, 0.0585, 0.058]], "relaxed_in": "r²SCAN+rVV10", "before_relaxation": {"source": "a measured one from the Crystallography Open Database", "space_group": "P2_1", "cell": {"a": 6.436, "b": 10.547, "c": 8.763, "beta": 105.9}, "sites": [["C", "2a", 0.0054, 0, 0.0103], ["C", "2a", 0.0257, 0.4105, 0.4892], ["C", "2a", 0.035, 0.0033, 0.1903], ["C", "2a", 0.1531, 0.8997, 0.4278], ["C", "2a", 0.1605, 0.4011, 0.0717], ["C", "2a", 0.2372, 0.0708, 0.2875], ["C", "2a", 0.3105, 0.7941, 0.4974], ["C", "2a", 0.3853, 0.1583, 0.806], ["C", "2a", 0.433, 0.0399, 0.2269], ["C", "2a", 0.4672, 0.1471, 0.9841], ["H", "2a", 0.038, 0.9302, 0.619], ["H", "2a", 0.041, 0.5852, 0.024], ["H", "2a", 0.097, 0.5412, 0.789], ["H", "2a", 0.1, 0.3182, 0.045], ["H", "2a", 0.1, 0.3292, 0.495], ["H", "2a", 0.135, 0.4742, 0.531], ["H", "2a", 0.196, 0.4102, 0.189], ["H", "2a", 0.219, 0.1602, 0.29], ["H", "2a", 0.224, 0.7182, 0.472], ["H", "2a", 0.237, 0.1902, 0.777], ["H", "2a", 0.247, 0.8982, 0.978], ["H", "2a", 0.299, 0.4102, 0.043], ["H", "2a", 0.362, 0.8052, 0.614], ["H", "2a", 0.377, 0.0792, 0.755], ["H", "2a", 0.434, 0.5912, 0.724], ["H", "2a", 0.438, 0.7962, 0.455], ["H", "2a", 0.467, 0.9522, 0.246], ["H", "2a", 0.474, 0.2192, 0.772], ["O", "2a", 0.0675, 0.8786, 0.2606], ["O", "2a", 0.2666, 0.0195, 0.4436], ["O", "2a", 0.3879, 0.7167, 0.937], ["N", "2a", 0.2067, 0.9788, 0.9644], ["N", "2a", 0.3758, 0.0568, 0.0546]]}}, "measured": ["Measured at 120 K: a = 6.436 Å, b = 10.547 Å, c = 8.763 Å and β = 105.90° (Jensen et al., Journal of the Chemical Society, Perkin Transactions 1, 2002; COD 7204358). The relaxed volume is 6.3% smaller. In the measured cell, the relaxed fractional coordinates put every atom but H within 0.20 Å of its measured place, and every H within 0.38 Å. A measured place of H is often rough, above all where it was found with X-rays, which hardly see H and put it too near the atom that it is bonded to."], "notes_on_the_results": {"notes": ["DFT reaches this structure both by itself and after a learned potential has taken the relaxation's first steps. No distortion of lower symmetry was looked for, except any that an order of spins or orbitals brings, so the crystal may be unstable against one.", "Its volume ends 6% smaller than in the measured structure from which it began. The calculation leaves out thermal and zero-point expansion.", "The strongest bonds, judged by their lengths, form separate C₁₀H₁₈O₃N₂ groups, and the shortest contact between those is H–O at 1.97 Å. Between atoms other than H it is O–N at 2.95 Å.", "No moments survive from a start with parallel spins.", "The band gap is direct, at the zone-boundary point k = (0.5, 0, 0). The valence bands are as high at the zone-boundary point k = (0, 0, 0.5), to within 0.01 eV. Here k is in the reciprocal axes of the conventional cell."]}, "run_times": {"relaxation_and_ground_state": ["The learned potential PET-MAD, first guess at the structure, which DFT may not use (66 atoms): 50 s on 4 vCPUs (AMD EPYC).", "r²SCAN+rVV10 single point, 2 runs (66 atoms, 20 k-points, spin-polarised): 14 to 22 s each on 16 vCPUs (AMD EPYC).", "r²SCAN+rVV10 relaxation, 5 runs (66 atoms): from 13 s (20 k-points, 2 steps) to 34 s (20 k-points, 15 steps) on 16 vCPUs, summing to 2.2 min.", "r²SCAN+rVV10 single point with band energies, 2 runs (66 atoms, 20 k-points): 21 s (bands at 38 k-points) and 32 s (bands at 59 k-points) on 16 vCPUs.", "Together these used 63 vCPU-minutes."]}}